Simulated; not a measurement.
{"material": "amorphous SiO₂/largely crystalline HfO₂ with an oxide layer of 50% Mo and 50% Pr", "family": "dipole layers between amorphous silica and largely crystalline hafnia", "design": {"dopant": "Pr", "codopant": "Mo", "share": 50}, "added_cations_1e14_per_cm2": {"Mo": 3.63, "Pr": 3.63}, "method": "Learned potentials made this structure. NEP89 quenched the two films, and PET-MAD relaxed them, and then, with every mass set to 25 u, melted the middle of the stack at 5000 K, held it at 3200 K for 4.5 ps, cooled it to 1400 K in 9 ps and then to 100 K, and relaxed it. r²SCAN in our DFT code at 500 eV (PAW, Γ point, dipole correction) then relaxed it for up to 12 steps, towards 0.12 eV/Å. Atoms tagged 0 stayed where the potentials put them, and those tagged 2 moved as one body. The undoped stacks' and crystalline oxides' values were calculated beforehand in our DFT code, with the same PAW files. A threshold shift is the vacuum step of a blank, which is the same stack with a layer of HfO₂, less this stack's. The learned potential is poor for open 4f shells, so it melted La in place of Pr, and only the DFT relaxation tells the two apart. There Pr is trivalent, with its 4f electrons held in the core, so their levels are left out of the gap.", "check_against_measurements": "This method missed its check: for six elements, differences between mean shifts were 0.32 V off, where 0.25 was allowed and predicting no change gives 0.44. That supports a large change's direction, and not its size. The other quantities are unchecked. No measured shift was compared for Mo. No measured shift was compared for Pr.", "limits": "There is no silicon channel, gate metal or fixed charge, and the layer was put at the interface by hand. The potentials have no explicit long-range electrostatics. PET-MAD's energies favour large dipoles more than r²SCAN's do, so it probably exaggerates differences between layers. The slab's free faces can set its gap. The melt's height is fixed by an assumed volume for each oxide, which the added thickness mostly repeats.", "note": "This is one small glass. Its step scatters from glass to glass by 0.6 to 1.2 V, depending on the layer, so only the mean of many is a prediction. A state's shares are as our DFT code divides it among the atoms, and another division would give other shares.", "caution": "Some of these results are doubtful; see the notes after them.", "zero_of_the_shifts": "The blank only adds HfO₂ to HfO₂, which should shift nothing, yet its vacuum step lies 0.26 ± 0.05 V from that of the stack with no layer, for an unknown cause. So the zero of these shifts is unsure by about that much, and those from the blank were mostly more negative than the measured ones.", "threshold_shift_of_all_cells_V": {"mean": -0.447, "standard_error": 0.077, "cells": 127, "mean_from_the_stack_with_no_layer": -0.185}, "r2SCAN": {"vacuum_step_hafnia_less_silica_eV": -1.554, "slab_gap_eV": 2.438, "highest_filled_state_shares": {"O": 0.96, "Si": 0.01, "Hf": 0.02, "Pr": 0.01, "Mo": 0.0}, "lowest_empty_state_shares": {"O": 0.37, "Si": 0.0, "Hf": 0.04, "Pr": 0.01, "Mo": 0.58}, "threshold_shift_V": 0.278, "largest_force_left_eV_per_angstrom": 1.937, "dopants": {"Mo": {"effective_coordination_number": 4.29, "oxygen_bond_angstrom": 1.825, "share_of_its_oxygens_on_Si": 0.2, "share_of_its_oxygens_on_Hf": 0.45}, "Pr": {"effective_coordination_number": 5.72, "oxygen_bond_angstrom": 2.418, "share_of_its_oxygens_on_Si": 0.29, "share_of_its_oxygens_on_Hf": 0.58}}, "Si_O_Si_bridges": 41, "oxygens_on_one_Si": 14, "O_O_bonds": 0}, "structure_from_the_learned_potentials": {"cell_angstrom": [10.5, 10.5, 30.0], "elements": "O O O O O O Si O Si Si Si O O O O O Si Si Si O O O O O O Si Si Si O O O Si O O O O Si O O O O Si O O O O Si Si O O Si Si O O Si O O O O O Si Si Si Si O O O Si O O O Si O O Hf O O Hf Hf Hf O O O Hf O O O O Hf O O O Hf O O Hf O O O O Hf O Hf O O Hf O O O O O O Hf Hf Hf O Hf Hf O O O Hf Hf O Hf O O O Hf O Hf O O O O O O O O Hf Hf O O Hf O O Pr O O Mo O Mo O O O Mo O O O Pr O O O O O O O Pr Mo Pr", "tags": "01000110010010111010110110011101111010000110111101110000110000011010101022221112112112212212212122211122122221112211111112221112121121212122221111111111111111111111111111", "positions_angstrom": [[2.609, 7.785, 8.216], [8.491, 5.566, 11.624], [5.663, 5.964, 8.433], [4.306, 8.141, 6.268], [8.296, 1.01, 6.104], [8.45, 8.28, 11.793], [8.938, 9.781, 12.042], [8.242, 5.737, 7.428], [5.286, 4.387, 8.367], [5.226, 4.064, 14.259], [10.488, 8.053, 6.382], [6.395, 3.799, 7.358], [2.362, 3.697, 9.775], [2.153, 3.563, 5.648], [5.037, 3.676, 9.835], [1.291, 9.899, 9.17], [2.551, 8.322, 11.716], [8.825, 5.439, 5.942], [1.31, 8.291, 9.015], [3.838, 4.085, 7.705], [3.893, 1.52, 8.922], [3.712, 7.191, 11.813], [0.274, 1.742, 5.938], [1.898, 8.483, 13.188], [1.832, 2.887, 16.415], [6.728, 1.001, 6.435], [0.624, 3.317, 6.182], [3.41, 2.494, 16.322], [7.66, 7.021, 9.702], [7.81, 0.268, 12.625], [6.477, 1.127, 8.063], [5.25, 0.595, 8.979], [9.873, 4.001, 13.06], [5.845, 0.721, 10.463], [3.527, 2.042, 11.449], [6.797, 8.0, 7.452], [0.817, 3.409, 9.363], [1.538, 8.068, 5.864], [9.853, 0.628, 8.132], [2.889, 5.972, 6.193], [6.051, 10.086, 6.011], [4.917, 6.862, 12.866], [0.68, 1.868, 9.866], [4.785, 4.361, 5.288], [2.422, 0.649, 13.443], [10.281, 4.229, 10.302], [3.654, 2.745, 9.981], [0.098, 0.423, 9.517], [9.567, 6.902, 5.644], [3.21, 9.804, 11.368], [3.588, 0.627, 12.248], [7.725, 6.926, 11.31], [9.976, 4.324, 5.612], [4.895, 9.647, 8.332], [7.15, 6.618, 8.245], [6.222, 2.207, 5.451], [3.469, 6.526, 17.481], [1.484, 7.819, 10.567], [7.487, 4.775, 5.179], [0.604, 3.731, 7.736], [3.409, 4.463, 6.171], [5.507, 8.925, 7.014], [6.265, 3.812, 5.737], [9.207, 4.121, 11.556], [5.006, 0.57, 13.018], [0.049, 7.833, 8.034], [9.646, 10.372, 10.701], [2.859, 7.511, 6.632], [5.981, 3.152, 13.175], [9.984, 9.557, 6.033], [10.085, 9.674, 13.209], [9.77, 0.587, 6.525], [8.98, 3.59, 22.807], [1.987, 8.84, 22.814], [7.231, 10.254, 23.292], [3.731, 1.194, 24.821], [10.372, 4.938, 21.125], [7.432, 0.957, 18.443], [2.293, 3.345, 20.644], [5.482, 2.341, 24.395], [7.635, 8.71, 15.327], [8.149, 9.439, 18.573], [3.736, 8.886, 24.772], [10.355, 2.36, 16.731], [5.721, 8.089, 17.168], [1.984, 6.119, 23.004], [7.233, 6.445, 24.817], [9.63, 4.199, 15.949], [7.232, 5.004, 23.291], [1.983, 3.591, 22.81], [10.326, 3.147, 18.65], [5.485, 3.588, 22.808], [3.732, 10.253, 23.296], [9.84, 7.624, 19.928], [8.982, 8.838, 22.811], [8.674, 6.254, 20.739], [0.234, 6.445, 24.819], [5.481, 0.867, 23.007], [7.233, 1.196, 24.817], [4.042, 3.159, 14.976], [2.198, 8.777, 20.61], [0.185, 1.124, 14.94], [8.981, 2.342, 24.392], [3.734, 3.636, 24.766], [1.94, 7.029, 19.695], [1.985, 7.59, 24.397], [1.983, 0.868, 23.006], [0.232, 1.196, 24.819], [3.734, 6.443, 24.817], [2.287, 10.054, 19.092], [8.249, 6.876, 17.347], [3.746, 4.834, 21.185], [0.232, 10.255, 23.295], [3.733, 5.004, 23.291], [8.858, 9.329, 20.504], [8.222, 2.281, 17.172], [3.847, 1.049, 18.65], [5.554, 3.749, 20.654], [7.256, 4.808, 21.265], [0.728, 6.255, 16.093], [7.006, 2.718, 19.616], [5.483, 7.591, 24.393], [1.983, 2.341, 24.395], [0.232, 8.886, 24.77], [0.604, 0.877, 19.417], [3.787, 9.896, 21.238], [7.179, 10.229, 21.238], [8.982, 0.865, 23.004], [5.604, 9.063, 20.672], [5.481, 8.839, 22.808], [6.671, 1.743, 11.955], [7.293, 7.764, 20.664], [5.483, 6.116, 23.002], [4.121, 2.324, 20.472], [7.23, 8.887, 24.767], [2.353, 4.689, 19.082], [7.233, 3.638, 24.769], [0.492, 2.33, 20.99], [0.23, 3.638, 24.766], [0.232, 5.006, 23.292], [8.983, 7.591, 24.396], [8.983, 6.118, 23.005], [0.377, 9.884, 20.986], [9.247, 3.234, 20.385], [6.188, 4.625, 15.409], [8.694, 5.003, 19.198], [5.389, 10.019, 15.084], [5.518, 0.04, 19.208], [2.156, 2.062, 19.08], [0.993, 10.244, 14.214], [1.41, 9.267, 15.572], [10.342, 5.206, 14.494], [4.264, 7.602, 20.076], [4.788, 7.923, 14.094], [3.616, 0.823, 16.503], [3.621, 6.074, 19.127], [10.499, 0.599, 17.602], [6.291, 6.86, 12.048], [9.379, 6.526, 14.116], [2.598, 6.997, 15.008], [8.168, 2.907, 11.31], [1.493, 5.4, 13.825], [4.535, 5.4, 13.538], [4.364, 2.805, 17.65], [5.252, 5.137, 19.12], [9.026, 0.993, 19.879], [6.714, 0.069, 16.8], [0.286, 5.803, 18.214], [7.412, 8.425, 17.023], [7.2, 4.416, 17.308]]}, "structure_after_r2SCAN": {"cell_angstrom": [10.5, 10.5, 30.0], "elements": "O O O O O O Si O Si Si Si O O O O O Si Si Si O O O O O O Si Si Si O O O Si O O O O Si O O O O Si O O O O Si Si O O Si Si O O Si O O O O O Si Si Si Si O O O Si O O O Si O O Hf O O Hf Hf Hf O O O Hf O O O O Hf O O O Hf O O Hf O O O O Hf O Hf O O Hf O O O O O O Hf Hf Hf O Hf Hf O O O Hf Hf O Hf O O O Hf O Hf O O O O O O O O Hf Hf O O Hf O O Pr O O Mo O Mo O O O Mo O O O Pr O O O O O O O Pr Mo Pr", "tags": "01000110010010111010110110011101111010000110111101110000110000011010101022221112112112212212212122211122122221112211111112221112121121212122221111111111111111111111111111", "positions_angstrom": [[2.609, 7.785, 8.216], [8.562, 5.478, 11.631], [5.663, 5.964, 8.433], [4.306, 8.141, 6.268], [8.296, 1.01, 6.104], [8.54, 8.215, 11.749], [9.046, 9.705, 12.023], [8.242, 5.737, 7.428], [5.286, 4.387, 8.367], [5.52, 4.029, 14.099], [10.488, 8.053, 6.382], [6.395, 3.799, 7.358], [2.409, 3.666, 9.773], [2.153, 3.563, 5.648], [5.071, 3.653, 9.823], [1.276, 9.893, 9.209], [2.708, 8.259, 11.625], [8.825, 5.439, 5.942], [1.314, 8.292, 9.013], [3.838, 4.085, 7.705], [3.911, 1.506, 8.907], [3.819, 7.075, 11.716], [0.274, 1.742, 5.938], [2.079, 8.419, 13.106], [2.293, 2.368, 16.105], [6.728, 1.001, 6.435], [0.624, 3.317, 6.182], [3.9, 2.145, 16.018], [7.769, 6.971, 9.664], [7.896, 0.141, 12.694], [6.477, 1.127, 8.063], [5.26, 0.586, 8.967], [10.132, 3.928, 12.956], [5.905, 0.701, 10.429], [3.578, 1.973, 11.422], [6.797, 8.0, 7.452], [0.868, 3.4, 9.342], [1.538, 8.068, 5.864], [9.853, 0.628, 8.132], [2.889, 5.972, 6.193], [6.051, 10.086, 6.011], [5.049, 6.819, 12.766], [0.695, 1.866, 9.861], [4.785, 4.361, 5.288], [2.625, 0.522, 13.403], [10.367, 4.277, 10.248], [3.696, 2.719, 9.983], [0.089, 0.433, 9.515], [9.567, 6.902, 5.644], [3.426, 9.724, 11.316], [3.77, 0.564, 12.206], [7.847, 6.85, 11.262], [9.976, 4.324, 5.612], [4.895, 9.647, 8.332], [7.15, 6.618, 8.245], [6.222, 2.207, 5.451], [4.041, 6.339, 17.126], [1.558, 7.8, 10.549], [7.487, 4.775, 5.179], [0.604, 3.731, 7.736], [3.409, 4.463, 6.171], [5.507, 8.925, 7.014], [6.265, 3.812, 5.737], [9.358, 4.074, 11.523], [5.201, 0.601, 12.949], [0.049, 7.833, 8.034], [9.6, 10.4, 10.677], [2.859, 7.511, 6.632], [6.14, 3.236, 12.841], [9.984, 9.557, 6.033], [10.264, 9.518, 13.07], [9.77, 0.587, 6.525], [9.545, 3.221, 22.475], [2.552, 8.472, 22.482], [7.795, 9.886, 22.961], [4.295, 0.826, 24.49], [10.942, 4.615, 20.805], [8.103, 0.646, 18.116], [2.816, 3.06, 20.296], [6.047, 1.973, 24.063], [7.403, 7.829, 15.23], [8.815, 9.13, 18.363], [4.301, 8.518, 24.441], [10.795, 2.148, 16.442], [6.407, 7.708, 17.971], [2.548, 5.75, 22.673], [7.798, 6.077, 24.485], [10.077, 4.021, 15.78], [7.797, 4.636, 22.959], [2.548, 3.223, 22.478], [10.828, 2.91, 18.37], [6.05, 3.219, 22.476], [4.296, 9.885, 22.964], [10.403, 7.29, 19.726], [9.547, 8.47, 22.479], [9.176, 5.953, 20.47], [0.799, 6.077, 24.487], [6.046, 0.499, 22.675], [7.798, 0.828, 24.485], [4.409, 3.026, 14.763], [2.779, 8.449, 20.27], [0.32, 0.966, 14.691], [9.546, 1.974, 24.06], [4.298, 3.268, 24.435], [2.44, 6.758, 19.272], [2.549, 7.222, 24.065], [2.548, 0.5, 22.674], [0.797, 0.828, 24.488], [4.299, 6.075, 24.486], [2.812, 9.752, 18.758], [8.873, 6.595, 17.157], [4.294, 4.494, 20.854], [0.797, 9.887, 22.963], [4.298, 4.636, 22.959], [9.432, 9.016, 20.267], [8.648, 2.018, 16.787], [4.381, 0.761, 18.386], [6.095, 3.429, 20.3], [7.817, 4.412, 20.95], [1.125, 6.048, 15.926], [7.527, 2.428, 19.224], [6.048, 7.222, 24.061], [2.547, 1.973, 24.063], [0.796, 8.518, 24.438], [1.114, 0.589, 19.126], [4.39, 9.574, 20.868], [7.699, 9.88, 20.912], [9.547, 0.497, 22.673], [6.174, 8.712, 20.198], [6.046, 8.471, 22.476], [6.838, 1.7, 11.855], [7.835, 7.422, 20.411], [6.048, 5.748, 22.67], [4.644, 2.015, 20.141], [7.795, 8.519, 24.435], [2.912, 4.417, 18.71], [7.797, 3.27, 24.437], [1.044, 2.022, 20.684], [0.794, 3.27, 24.434], [0.797, 4.638, 22.96], [9.548, 7.222, 24.064], [9.548, 5.749, 22.673], [0.946, 9.581, 20.684], [9.757, 2.932, 20.127], [6.61, 4.446, 15.179], [9.186, 4.724, 18.934], [6.056, 9.846, 14.72], [6.128, -0.189, 18.829], [2.656, 1.768, 18.756], [1.195, 10.066, 14.079], [1.548, 9.128, 15.482], [10.718, 5.143, 14.329], [4.685, 7.238, 19.899], [4.931, 7.977, 13.906], [4.296, 0.5, 16.134], [4.164, 5.794, 18.758], [10.762, 0.392, 17.383], [6.392, 6.808, 11.931], [9.706, 6.45, 14.014], [2.857, 7.019, 14.909], [8.392, 2.798, 11.259], [1.805, 5.436, 13.574], [4.744, 5.419, 13.579], [4.796, 2.496, 17.364], [5.778, 4.824, 18.771], [9.547, 0.749, 19.687], [7.503, -0.446, 16.5], [0.75, 5.524, 18.065], [7.845, 8.028, 16.97], [7.759, 4.141, 17.036]]}, "notes_on_the_results": {"known_limit": "Where our DFT code holds a lanthanide's 4f shell in the core, it uses pslibrary's PAW files with an added f projector. That projector was set by agreement with VASP, so a repeat in VASP isn't wholly independent. "}, "run_times": ["melt and quench of 2 cells with the learned potential PET-MAD, 64 runs (170 atoms): 4,188 to 8,327 s each on 4 vCPUs (AMD EPYC).", "r²SCAN relaxation in our DFT code, 128 runs (170 atoms): 178 to 1,289 s each on 16 vCPUs (AMD EPYC, Intel Xeon).", "HSE06 single point in our DFT code, 4 runs (170 atoms): 519 to 1,327 s each on 16 vCPUs (AMD EPYC, Intel Xeon)."]}